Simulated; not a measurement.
{"formula": "MgSn5Te6", "space_group": "C2/m", "property": "surface energy and band edges", "of": {"face": "(0 1 0)", "termination": "Sn2Te2, with MgSnTe2 at 2.17 Å beneath it as cut"}, "method": {"name": "r²SCAN+rVV10 on a slab, with HSE06 for the band edges that are marked so", "program": "dft", "known_error": "In our tests on ten faces, ionisation energies were on average 0.4 eV off in HSE06 and 0.8 in r²SCAN, and up to 1.1 and 1.7 too low (MgO), and seven faces' affinities 0.3 and 0.4 eV off on average, and up to 0.9 and 1.2; the surface energy is untested."}, "notes": ["The cut breaks 14.3 Sn–Te (3.14 to 3.26 Å) bonds per nm², for the two new faces together.", "The slab is bare and stoichiometric. A learned potential (PET-OMat) chose its cut and starting positions, from which r²SCAN+rVV10 relaxed it, with its middle held. A reconstruction may have been missed.", "The values leave out spin–orbit coupling."], "caution": "Some of these results are doubtful; see the notes after them.", "structure": {"cell": {"a": 7.681, "b": 13.292, "c": 7.7, "beta": 109.5}, "sites": [["Mg", "2a", 0, 0, 0], ["Sn", "2d", 0, 0.5, 0.5], ["Sn", "4g", 0, 0.3329, 0], ["Sn", "4h", 0, 0.166, 0.5], ["Te", "4i", 0.2407, 0, 0.7546], ["Te", "8j", 0.2408, 0.1602, 0.2406]], "relaxed_in": "r²SCAN+rVV10", "starting_structure": "a calculated one from the Alexandria database", "slab": {"atoms": 36, "thickness_A": 19.9, "surface_cell": {"a": 7.68, "b": 7.7, "gamma": 109.5}}}, "values": {"surface_energy_J_per_m2": 0.45, "ionisation_energy_eV": 4.47, "electron_affinity_eV": 4.25, "ionisation_energy_hse06_eV": 4.5, "electron_affinity_hse06_eV": 4.12, "gap_at_face_eV": 0.22, "tensile_surface_stress_averaged_over_directions_N_per_m": 0.5, "outer_atoms_move_out_from_slab_middle_A": {"Te": -0.03, "Sn": -0.18}}, "ground_state": {"method": "r²SCAN+rVV10", "program": "dft", "energy_above_hull_meV_per_atom": 20, "magnetic_order": "none"}, "notes_on_the_results": {"notes": ["The surface energy isn't converged with thickness: a thinner slab gives 0.4 J/m².", "The remaining notes are on the crystal's structure and ground state.", "In r²SCAN+rVV10, a gap as narrow as this crystal's is often half the real one, or less."]}, "run_times": {"this_property": ["The learned potential PET-OMat, first guess at the structure, which DFT may not use (12 atoms): 9 s on 4 vCPUs (AMD EPYC).", "The learned potential PET-OMat, screening and relaxations of candidate slabs, 3 runs (at most 128 atoms): from 38 s (1 face) to 4.3 min (17 faces) on 16 vCPUs (Intel Xeon), summing to 5.9 min.", "r²SCAN+rVV10 relaxation in a fixed cell, 6 runs (cell with vacuum): from 34 s (48 atoms, 6 k-points, 5 steps) to 3.9 min (72 atoms, 6 k-points, 9 steps) on 16 vCPUs, summing to 9.0 min.", "r²SCAN+rVV10 single point, 12 runs: from 17 s (12 atoms, 132 k-points) to 2.2 min (72 atoms, 9 k-points, cell with vacuum) on 16 vCPUs (Intel Xeon), summing to 11 min.", "r²SCAN+rVV10 single point with band energies, 3 runs (cell with vacuum): from 70 s (36 atoms, 16 k-points, bands at 20 k-points) to 3.4 min (72 atoms, 9 k-points, bands at 14 k-points) on 16 vCPUs (Intel Xeon), summing to 7.9 min.", "r²SCAN+rVV10 single point with band energies, 2 runs (12 atoms, bands at 1 k-point): 16 s (36 k-points) and 21 s (63 k-points) on 4 vCPUs (Intel Xeon).", "HSE06 single point with band energies, 2 runs (12 atoms, 36 k-points): 19 s (bands at 5 k-points) and 47 s (bands at 6 k-points) on 16 vCPUs.", "HSE06 single point, 3 runs (cell with vacuum): from 2.5 min (24 atoms, 9 k-points) to 4.6 min (48 atoms, 4 k-points) on 16 vCPUs (Intel Xeon), summing to 12 min.", "Together these used 12 vCPU-hours.", "These runs were for 3 cuts of its faces together."]}}